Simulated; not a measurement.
{"formula": "MnPd2Pt9", "space_group": "P4/mmm", "property": "orbital make-up of the electronic states", "method": {"name": "r²SCAN, with Löwdin's projections of the states", "program": "our DFT code", "known_error": "In our tests on 61 crystals, our DFT code and VASP agreed within 0.05 eV on a centre and 1 point on a share nine times in ten, but another choice of orbitals often changes a share by 10 to 60% of itself, and typically moves a centre by 0.1 eV, or by 0.3 for an early metal's d and 0.7 for a metal's p."}, "notes": ["Our DFT code projects the states on free atoms' orbitals, made orthogonal by Löwdin's method, and our own script averages over energy, so counts and shares are approximate.", "A shell's centre is the mean energy of the middle 80% of its filled states, over all its element's atoms, and its marks are the means around their 10% and 90% points. Its count includes its share of the bonds, so a formally empty shell has one too.", "Energies are from the Fermi level, and states are counted down to −12 eV. A shell may have gaps between its marks, so its centre is a mean and needn't be a level. Weight in a distant band can pull a mark far out, and the centre too.", "Densities of states are of both spins, and are converged to about 5%, except beside narrow peaks and in dips. Those at the Fermi level are averaged over about 0.1 eV, so beside a steep edge they take in its tail.", "The rest of the states lies in shells that aren't named, such as most elements' outer s, or in no orbital, as between the atoms. Most metals' empty p shells aren't projected on, so their neighbours' counts and shares take in part of that weight.", "These states are calculated without spin–orbit coupling, which would split Pt 5d.", "The remaining notes are on the crystal's structure and ground state.", "r²SCAN can give a metal moments that are too large, or that the real one lacks, and can choose the wrong order."], "structure": {"cell": {"a": 3.912, "c": 11.842}, "sites": [["Mn", "1a", 0, 0, 0], ["Pd", "2g", 0, 0, 0.3336], ["Pt", "1c", 0.5, 0.5, 0], ["Pt", "2e", 0, 0.5, 0.5], ["Pt", "2h", 0.5, 0.5, 0.3308], ["Pt", "4i", 0, 0.5, 0.1634]], "relaxed_in": "r²SCAN", "starting_structure": "a calculated one from the Alexandria database"}, "values": {"filled_shells": {"Mn 3d": {"electrons_per_atom": 5.5, "centre_eV": -2.82, "lower_mark_eV": -5.3, "upper_mark_eV": -0.9}, "Pd 4d": {"electrons_per_atom": 9.3, "centre_eV": -2.77, "lower_mark_eV": -5.5, "upper_mark_eV": -0.5}, "Pt 5d": {"electrons_per_atom": 8.9, "centre_eV": -3.35, "lower_mark_eV": -5.9, "upper_mark_eV": -0.7}}, "states_at_the_fermi_level_per_eV_per_atom": 1.32, "mean_states_per_eV_per_atom_in_ranges_from_the_fermi_level": {"−1.5 to 0 eV": 1.32, "−0.3 to 0 eV": 1.47, "0 to 0.3 eV": 0.99, "0 to 1.5 eV": 0.5}, "shares_at_the_fermi_level_percent": {"Pt 5d": 73, "Pd 4d": 20, "Mn 3d": 1, "the rest": 6}, "states_at_the_fermi_level_per_eV_per_atom_of_its_element": {"Mn 3d": 0.23, "Pd 4d": 1.55, "Pt 5d": 1.29}}, "ground_state": {"method": "r²SCAN", "program": "our DFT code", "energy_above_hull_meV_per_atom": 0, "magnetic_order": "ferromagnetic"}, "notes_on_the_results": {"notes": ["Within 1.5 eV of the Fermi level the density of states, per eV and atom and averaged over about 0.1 eV, is highest (1.50) at −0.15 eV. Within 1.5 eV of the Fermi level it is lowest (0.22) at the upper end of that range."]}, "run_times": {"this_property": ["Our DFT code, r²SCAN single point with density of states (12 atoms, 243 k-points, 1,734-point k-mesh for the density of states, spin-polarised): 62 s on 16 vCPUs (AMD EPYC)."]}}